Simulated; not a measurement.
{"formula": "GdNiO3", "space_group": "R-3c", "property": "electric field gradients and quadrupole couplings", "method": {"name": "r²SCAN+U (U = 2.4 eV on Ni)", "program": "our DFT code", "known_error": "In our tests on 74 crystals, none a known magnet or with a U, 83 quadrupole couplings lay typically 10% from the measured ones, but small ones can be far off, and in four salts with nearly degenerate d orbitals Fe's Mössbauer splittings were mostly 1.6 to 3 times too large."}, "notes": ["The gradients are for atoms at rest. Vzz is the tensor's principal value of largest size. A coupling is the size of eQVzz/h, for the isotope's tabulated quadrupole moment Q (Stone, IAEA, INDC(NDS)-0833, 2021).", "Spin–orbit coupling is left out, which can move the gradients at and beside Gd. In our tests it moved some heavy elements' by next to nothing, and Bi's in Bi₂Se₃ by over half.", "The gradient at Ni is less sure than the known error says. In our repeats of gradients over 0.3 × 10²¹ V/m² that passed our other checks, our DFT code's and VASP's sizes differed by over a quarter at 17 of 48 sites of Ni and 12 of 44 of Ir, against 4% of all others.", "The gradient at Gd is less sure than the known error says: in our tests on three metals, Gd's was 0.4 to 1.6 times the measured one.", "The gradients are those of the magnetic state, whose order, uneven filling of the orbitals or slight distortion can give a site a gradient or an asymmetry that the structure's symmetry forbids. Where it makes a site's atoms differ, the largest is given. An NQR line leaves out the hyperfine field of that order, which would split it.", "The remaining notes are on the crystal's structure and ground state.", "r²SCAN+U can choose the wrong magnetic order, or give one to a crystal that really has none."], "caution": "Some of these results are doubtful; see the notes after them.", "values": {"sites": {"Gd": {"Vzz_1e21_V_per_m2": 16.8, "asymmetry": 0.0, "isotope": "155Gd", "quadrupole_coupling_size_MHz": 517, "highest_NQR_line_MHz": 259}, "Ni": {"Vzz_1e21_V_per_m2": -0.68, "asymmetry": 0.0, "isotope": "61Ni", "quadrupole_coupling_size_MHz": 2.66, "highest_NQR_line_MHz": 1.33}, "O": {"Vzz_1e21_V_per_m2": 10.7, "asymmetry": 0.07, "Vzz_axis": "at 13° to its shortest bond (to Ni)", "isotope": "17O", "quadrupole_coupling_size_MHz": 6.65, "highest_NQR_line_MHz": 1.99}}}, "structure": {"cell": {"a": 5.423, "c": 12.612}, "sites": [["Gd", "6a", 0, 0, 0.25], ["Ni", "6b", 0, 0, 0], ["O", "18e", 0.4193, 0, 0.25]], "relaxed_in": "r²SCAN+U (U = 2.4 eV on Ni)", "starting_structure": "a calculated one from the Open Quantum Materials Database"}, "ground_state": {"method": "r²SCAN+U", "program": "our DFT code", "energy_above_hull_meV_per_atom": 26, "magnetic_order": "ferromagnetic", "kind_of_order_is_decided_in_this_method": false}, "notes_on_the_results": {"notes": ["Among the atoms of O, Vzz lies along 3 different directions.", "By Löwdin's projections, O's p orbital along the axis of Vzz holds 1.52 electrons, and the two across it 1.74 each on average. These counts move charge from anions to cations, so they compare only between sites with like neighbours, and to about 0.03 electron. In our tests such counts followed large changes of a gradient, but not always those of about 10%.", "At Gd and Ni, a coarser mesh of k-points may change the gradient by up to a quarter, or by 0.04 × 10²¹ V/m² where it is small.", "The remaining notes are on the crystal's structure and ground state.", "The crystal lies 26 meV per atom above another structure of this formula, one from the Materials Project in space group Pnma.", "The magnetic order is undecided, since the lowest states are too close to rank with confidence.", "The Ni ions lie on a symmetry axis and, by a rough count from the net moment, may have their d level partly filled, and no run started from a Jahn–Teller distortion that alternates from ion to ion. So r²SCAN+U could have missed a gap that needs such a distortion, or an order of the orbitals or charges.", "The electrons with a U may settle in several states, and this is the lowest that a search found in this cell.", "The crystal comes out as a metal with its U, which suits insulators: a U favours moments, and an order of charges or orbitals that would open a gap can be missed."]}, "run_times": {"this_property": ["Our DFT code, r²SCAN+U single point with electric field gradients, 2 runs (10 atoms, spin-polarised): 43 s (12×12×12 k-mesh) and 64 s (16×16×16 k-mesh) on 16 vCPUs (AMD EPYC).", "Our DFT code, r²SCAN+U single point (10 atoms, 1,024 k-points, spin-polarised): 27 s on 16 vCPUs (AMD EPYC).", "Together these used 36 vCPU-minutes."]}}